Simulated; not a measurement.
{"formula": "CuGa2O(SeO3)3", "space_group": "Pmna", "property": "vacancy", "of": {"defect": "Ga vacancy", "site": ["Ga", "4h", 0, 0.5079, 0.1236], "charge": 0}, "method": {"name": "r²SCAN supercell, relaxed in a fixed cell", "program": "dft", "known_error": "In 25 pure metals the vacancy's energy was 0.3 eV from the measured one on average and up to 1.1 eV off, and five vacancies other than O's in compounds with a gap were 0.2 to 1.1 eV too low; no alloy or metallic compound was checked, and of magnetic compounds only two oxides, whose O vacancies were 0.3 and 0.9 eV too high."}, "notes": ["It is in an antiferromagnetic supercell of 128 atoms that repeats every 11.8 Å.", "In the compound the chemical potential of Ga is at most its element's, and wherever it is lower, the vacancy costs less by as much.", "Only the neutral defect was calculated, though in a crystal with a gap a charged one may cost less.", "An element's sites are numbered in the order in which the structure lists them.", "The remaining notes are on the crystal's structure and ground state.", "r²SCAN binds monovalent Cu in oxides too weakly against divalent Cu and the metal, by about 0.1 eV for each Cu atom in our test against measurement. So it makes Cu₂O unstable against CuO and Cu, though the real one is stable.", "r²SCAN can choose the wrong magnetic order, or give one to a crystal that really has none."], "caution": "Some of these results are doubtful; see the notes after them.", "structure": {"cell": {"a": 6.625, "b": 9.745, "c": 13.103}, "sites": [["Cu", "4g", 0.25, 0.1641, 0.25], ["Ga", "4g", 0.25, 0.7203, 0.25], ["Ga", "4h", 0, 0.5079, 0.1236], ["Se", "4h", 0, 0.0518, 0.6202], ["Se", "4h", 0, 0.1952, 0.0318], ["Se", "4h", 0, 0.4253, 0.3662], ["O", "4h", 0, 0.0505, 0.2717], ["O", "4h", 0, 0.3319, 0.7974], ["O", "4h", 0, 0.3716, 0.2403], ["O", "4h", 0, 0.3758, 0.0159], ["O", "8i", 0.1976, 0.4618, 0.6324], ["O", "8i", 0.201, 0.1551, 0.6418], ["O", "8i", 0.2068, 0.1768, 0.1066]], "relaxed_in": "r²SCAN", "starting_structure": "a calculated one from the Materials Project"}, "values": {"formation_energy_with_its_atom_put_in_its_element_eV": 6.98, "the_same_with_no_atom_moved_eV": 9.58, "element_as": "α-Ga (space group Cmce)", "change_of_net_moment_muB": 0.9}, "ground_state": {"method": "r²SCAN", "program": "dft", "energy_above_hull_meV_per_atom": 11, "magnetic_order": "antiferromagnetic", "kind_of_order_is_decided_in_this_method": false}, "notes_on_the_results": {"notes": ["Of the sites that DFT relaxed, the cheapest is Ga2. In the unrelaxed cell, electrons or holes crowd the bands, for which our own rough estimate has taken 0.61 eV off. Without such corrections, relaxing gains 2.87 eV.", "Relaxing moves the nearest atoms: 6 O by between 0.01 Å inwards and 0.79 Å outwards. The distances that shorten by 0.4 Å or more, to under 3.6 Å, are 2 Ga–O from 2.38 to 1.97 Å, 4 Cu–O from 2.62 to 2.11 Å, 2 O–O from 3.16 to 2.67 Å and 4 O–O from 3.38 to 2.90 Å. One further O atom moves by 0.8 Å.", "The crystal's gap in r²SCAN is 0.85 eV, and the vacancy leaves 1.0 empty states in it, about 0.6 eV above the valence band, and 3.0 holes in the valence band or near it. Further empty levels lie down to about 0.2 eV under the conduction band. Electrons or holes crowd the band of so small a cell, and an estimate of that, 0.35 eV, has been taken off the energy. Even so, the vacancy's energy can lie 0.5 eV from a lone one's.", "Many real oxides, nitrides and halides trap a hole on one or two anions beside a cation's vacancy, and a functional without exact exchange tends to spread it. So such a vacancy's empty levels may lie much deeper in the gap, and nothing here shows that it is a shallow acceptor.", "A learned potential (PET-OMat) finds the crystal itself ready to distort, which may be its own error, so DFT started from the undistorted crystal. There was no general search for other minima, and one may be lower. Eight further starting structures for DFT, on one of the sites, had a new bond between two of the vacancy's anions, or one anion moved into the empty site. Those gave no clearly lower form. Also relaxed: Ga2 from a starting structure with an anion in the empty site, 0.66 eV higher (its largest move is O's 1.13 Å and its shortest new contact is O–O at 1.43 Å); Ga2 from a starting structure with bonded anions, 1.04 eV higher (its largest move is O's 1.17 Å and its shortest new contact is O–O at 1.44 Å); Ga2 from a starting structure with bonded anions, 1.42 eV higher (its largest move is O's 0.85 Å and its shortest new contact is O–O at 1.46 Å); Ga2 from a starting structure with an anion in the empty site, 1.68 eV higher; Ga1, 2.17 eV higher.", "The remaining notes are on the crystal's structure and ground state.", "The magnetic order is undecided, since the lowest states are too close to rank with confidence.", "Without a U, the gap in r²SCAN of a compound with moments on an open d shell can be several times too narrow."]}, "run_times": {"this_property": ["The learned potential PET-OMat, relaxations of a supercell with a vacancy (127 atoms, 2 defect positions): 3.6 min on 16 vCPUs (AMD EPYC).", "r²SCAN relaxation in a fixed cell, 11 runs (8 k-points, spin-polarised): from 3.9 min (127 atoms, 11 steps) to 12 min (127 atoms, 19 steps) on 16 vCPUs (AMD EPYC), summing to 81 min.", "r²SCAN single point, 17 runs (spin-polarised): from 39 s (64 atoms, 16 k-points) to 6.5 min (127 atoms, 36 k-points) on 16 vCPUs (AMD EPYC), summing to 41 min.", "Together these used 33 vCPU-hours.", "Its runs, timed or not, include those on the perfect crystal, but not any shared ones behind its element's energy."]}}